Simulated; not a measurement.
{"formula": "CuGaSe2", "space_group": "I-42d", "property": "the elastic constants, and the bulk, shear and Young's moduli", "method": {"name": "small strains, starting from the crystal as relaxed in r²SCAN+rVV10", "program": "our DFT code", "run_in": "r²SCAN+rVV10", "as_run": ["Our DFT code strained the relaxed crystal, in r²SCAN+rVV10."], "in_general": "The cell is strained slightly along each independent direction, its atoms are relaxed, and the elastic constants are read from the stresses, in the ground state's own method and magnetic order. The moduli are Hill's means for a dense polycrystal at 0 K. They say how a perfect crystal gives at first, and nothing of when it yields or breaks. Our DFT code, VASP or ABINIT gives the forces and stresses, and our own scripts fit the constants to them. Outside our DFT code they also relax the atoms, and they correct VASP's stress for its cutoff."}, "notes": ["Our DFT code strained the relaxed crystal, in r²SCAN+rVV10."], "structure": {"cell": {"a": 5.583, "c": 11.045}, "sites": [["Cu", "4a", 0, 0, 0], ["Ga", "4b", 0, 0, 0.5], ["Se", "8d", 0.2458, 0.25, 0.125]], "relaxed_in": "r²SCAN+rVV10", "starting_structure": "a measured one from the Crystallography Open Database"}, "values": {"bulk_modulus_in_GPa": 73, "shear_modulus_in_GPa": 32, "Young's_modulus_in_GPa": 84}, "notes_on_the_results": {"notes": ["Elastic constants in GPa (atoms relaxed under strains of about 1%, x along a and y in the plane of a and b): C₁₁ = 99.7, C₁₂ = 59.5, C₁₃ = 60.3, C₃₃ = 99.6, C₄₄ = 44.1, C₆₆ = 44.6.", "A polycrystal, by Hill's mean: bulk modulus 73.2 GPa, shear modulus 32.1 GPa, Young's modulus 83.9 GPa, Poisson's ratio 0.31."]}, "run_times": {"this_calculation": ["Our DFT code, r²SCAN+rVV10 relaxation in a fixed cell for the elastic constants, 4 runs (8 atoms, 288 k-points, 5 steps): 50 s to 3.0 min each on 16 vCPUs, summing to 5.8 min."]}}